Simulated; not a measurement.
{"formula": "Ag2MgSiS4", "space_group": "I-42m", "property": "band gap under pressure", "method": {"name": "r²SCAN, from cells of slightly less and more volume with the shape and atoms relaxed, at 0 K", "program": "dft", "known_error": "In our tests of r²SCAN on nine mostly stiff crystals without moments, the gap's dE/d ln V was on average 1.0 eV from the measured one and its dE/dP 7 meV per GPa, though a soft crystal's error per GPa can be many times that."}, "notes": ["The remaining notes are on the crystal's structure and ground state.", "r²SCAN puts Cu's and Ag's filled d levels too high, so such a compound's gap is typically 0.6 to 1.1 eV too narrow, and can close."], "structure": {"cell": {"a": 5.467, "c": 11.603}, "sites": [["Ag", "4d", 0, 0.5, 0.25], ["Mg", "2a", 0, 0, 0], ["Si", "2b", 0, 0, 0.5], ["S", "8i", 0.2238, 0.2238, 0.3916]], "relaxed_in": "r²SCAN", "starting_structure": "a calculated one, made by putting other elements into a structure from the Materials Project or the Crystallography Open Database and relaxing it with the learned potential PET-OMat"}, "values": {"gap_slope_with_pressure_meV_per_GPa": 53.4, "gap_slope_with_log_volume_eV": -3.42, "least_direct_gap_slope_with_log_volume_eV": -2.95, "hydrostatic_bulk_modulus_GPa": 64.1}, "ground_state": {"method": "r²SCAN", "program": "dft", "energy_above_hull_meV_per_atom": 29, "band_gap_eV": 1.98, "magnetic_order": "none"}, "notes_on_the_results": {"notes": ["With 2% less and more volume (steps of 0.02 in ln V), and the shape and atoms relaxed, the pressure changes by +1.34 and −1.22 GPa, which is a bulk modulus of 64.1 GPa. Each 1% of volume changes a by 0.34% and c by 0.33%.", "The r²SCAN gap changes by +69 meV when squeezed and by −68 meV when stretched, so dE/d ln V is −3.42 eV and dE/dP is 53.4 meV per GPa.", "The least direct gap changes by +59 meV when squeezed and by −59 meV when stretched, so its dE/d ln V is −2.95 eV and its dE/dP is 46.1 meV per GPa."]}, "run_times": {"this_property": ["r²SCAN relaxation in a fixed cell, 5 runs (8 atoms, 245 k-points): from 14 s (2 steps) to 23 s (3 steps) on 4 vCPUs (AMD EPYC), summing to 88 s.", "r²SCAN single point with band energies, 3 runs (8 atoms, 75 k-points, bands at 41 k-points): 12 to 13 s each on 4 vCPUs (AMD EPYC), summing to 37 s.", "Together these used 8.3 vCPU-minutes."]}}